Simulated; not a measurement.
{"formula": "Pt2SbSe3", "space_group": "P-3m1", "property": "band gap", "method": {"name": "HSE06, without phonons or spin–orbit coupling, but for the values that name the coupling", "program": "dft", "known_error": "In our tests HSE06 closed several narrow gaps, of up to 0.3 eV, and an optical one of 0.75 eV. A zero can also be false where the real crystal has a lower symmetry."}, "notes": ["The calculation keeps the crystal's symmetry, so it could miss a gap that needs orbitals or charges to order, or atoms to pair."], "structure": {"cell": {"a": 7.684, "c": 5.052}, "sites": [["Pt", "1a", 0, 0, 0], ["Pt", "3e", 0.5, 0, 0], ["Sb", "2d", "1/3", "2/3", 0.3152], ["Se", "6i", 0.1722, 0.8278, 0.7588]], "relaxed_in": "r²SCAN", "starting_structure": "a calculated one from the Alexandria database"}, "values": {"band_gap_eV": 0.0, "band_gap_with_spin_orbit_eV": 0.0}, "ground_state": {"method": "r²SCAN", "program": "dft", "energy_above_hull_meV_per_atom": 89, "band_gap_eV": 0.0, "band_gap_with_spin_orbit_eV": 0.0, "magnetic_order": "none"}, "notes_on_the_results": {"notes": ["When HSE06 is made self-consistent with spin–orbit coupling, there is still no gap."]}, "run_times": {"this_property": ["HSE06 single point with band energies (12 atoms, 72 k-points, bands at 8 k-points): 2.0 min on 16 vCPUs (Intel Xeon).", "HSE06 single point (12 atoms, 72 k-points): 72 s on 16 vCPUs (Intel Xeon).", "r²SCAN+SOC single point with band energies (12 atoms, 144 k-points, with a search for the band edges over many further k-points): 82 s on 16 vCPUs (Intel Xeon).", "HSE06+SOC single point with band energies (12 atoms, 72 k-points, bands at 4 k-points): 12 min on 32 vCPUs (Intel Xeon).", "Together these used 7.8 vCPU-hours."]}}